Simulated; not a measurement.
{"formula": "Cs2NaZrOF5", "space_group": "I4mm", "property": "Bader charges", "method": {"name": "r²SCAN, with Bader's analysis of the density", "program": "our DFT code", "known_error": "In our tests on over 100 crystals, our DFT code's and VASP's mean charges of an element differed by 0.01 e in the median, and by about 0.3 e at most, in perchlorates, where our DFT code's match a calculation with all the electrons."}, "notes": ["A Bader charge is not an oxidation state: in a salt it's usually smaller, and in an alloy it also counts how the atoms share the space.", "Our own script averages the atoms' charges, and gives any maximum of the density on a bond between two like atoms of a non-metal or metalloid to those atoms.", "The remaining notes are on the crystal's structure and ground state.", "The gap of a halide in r²SCAN is typically 25 to 35% too narrow, by our tests."], "values": {"mean_charges_e": {"Cs": 0.9, "Na": 0.91, "Zr": 2.7, "O": -1.28, "F": -0.83}, "mean_basin_volumes_Å3": {"Cs": 31.9, "Na": 8.8, "Zr": 10.2, "O": 17.5, "F": 15.7}}, "structure": {"cell": {"a": 6.322, "c": 8.952}, "sites": [["Cs", "4b", 0, 0.5, 0], ["Na", "2a", 0, 0, 0.2394], ["Zr", "2a", 0, 0, 0.7654], ["O", "2a", 0, 0, 0.9729], ["F", "2a", 0, 0, 0.5163], ["F", "8c", 0.2319, 0.2319, 0.7432]], "relaxed_in": "r²SCAN", "starting_structure": "a calculated one from the Alexandria database"}, "ground_state": {"method": "r²SCAN", "program": "our DFT code", "energy_above_hull_meV_per_atom": 11, "magnetic_order": "none"}, "run_times": {"this_property": ["Our DFT code, r²SCAN single point with Bader charges (10 atoms, 6×6×6 k-mesh): 18 s on 4 vCPUs (Intel Xeon)."]}}